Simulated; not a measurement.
{"material": "amorphous La₄₁Hf₄₀Al₁₉ oxide", "family": "amorphous high-κ oxides", "design": {"base": "La", "second": "Al", "second_percent": 19, "third": "Hf", "third_percent": 40, "fourth": null, "fourth_percent": 0, "nitrogen": 0}, "nominal_atomic_percent": {"Al": 7.04, "Hf": 14.81, "La": 15.19, "O": 62.96}, "method": "One cell of this glass, which learned potentials quenched from the melt and DFT then relaxed. One cell's values scatter about the glass's. Springs kept the hot anions from pairing. So fast a quench leaves more disorder than a real glass has, and the composition may really crystallise or unmix. VASP then calculated the cells in r²SCAN+rVV10 at one k-point, without spin. A cell counts as relaxed if no force is over 0.15 eV/Å. A learned potential proposes how the ions follow a strain or a field, and directions in which it slides are pinned. That can leave one cell's modulus a fifth too high. The moduli are Voigt's averages, an upper bound. Neighbours are counted within 1.32 times the cation's usual distance to its three nearest anions, and their means are over the cations. The mean bond length averages each kind of bond's median. The formation energy is from the elements' crystals and molecules, whose runs had their own cutoff and k-meshes, with no correction. The electrons' responses are plain r²SCAN's. The spectrum is of independent electrons on a finer mesh, with the empty bands raised by HSE06's shift. Tauc's line is fitted where α is 30,000 to 200,000 per cm, and no gap is given where it ends well below the cells' lowest transitions. The index is at 633 nm, from ε∞ in a finite field, with that spectrum's dispersion.", "check_against_measurements": {"summary": "Against measurements on dense films and bulk glasses of oxides and oxynitrides, this method's mean error, and its root-mean-square error in a change, were: density 1% low and 5% (45 cases); Young's modulus 18% low and 21% (29 cases); index 1% high and 3% (34 cases); dielectric constant κ 3% low and 37% (76 cases); Tauc gap 13% low and 23% (31 cases, and 1 with no value). Over amorphous materials of all sorts, they were 1% high and 2% for 50 bond lengths, and 1% high and 13% for 53 coordination numbers. No formation energy or thermal conductivity was compared.", "properties": {"density": {"bar": "met", "least_change_taken_as_resolved": "12%"}, "Young's modulus": {"bar": "missed, with an error in a change of 21% (23% among films), against a bar of 11% and 64% for predicting no change", "least_change_taken_as_resolved": "26%"}, "refractive index": {"bar": "missed, with an error in a change of 4.1% among films, against a bar of 3.5% and 19% for predicting no change", "least_change_taken_as_resolved": "7%"}, "dielectric constant κ": {"bar": "missed, with an error in a change of 37% (45% among films), against a bar of 15% and 90% for predicting no change", "least_change_taken_as_resolved": "57%"}, "Tauc gap": {"bar": "missed, with an error in a change of 23%, against a bar of 9% and 39% for predicting no change", "least_change_taken_as_resolved": "26%"}, "mean bond length": {"bar": "missed, with an error in a change of 2.7% among films, against a bar of 2% and 22% for predicting no change", "least_change_taken_as_resolved": "4%"}, "mean coordination number": {"bar": "missed, with an error in a change of 13% (15% among films), against a bar of 10% and 69% for predicting no change", "least_change_taken_as_resolved": "17%"}}}, "known_limit": "In the comparison with measurements, five of nine films with much La or Zr had a calculated κ of 1.6 to 1.8 times the measured one, though two of LaLuO₃ had a third too little. So a rise in κ that comes from adding either may not be real.", "atoms_in_the_cell": {"Al": 7, "Hf": 14, "La": 15, "O": 61}, "density_g_per_cm3": 7.032, "youngs_modulus_gpa": 120.774, "mean_coordination": 6.306, "mean_bond_length_angstrom": 2.243, "formation_energy_ev_per_atom": -3.685, "static_dielectric_constant": 20.307, "refractive_index": 2.005, "tauc_gap_ev": 5.514, "bulk_modulus_gpa": 104.039, "shear_modulus_gpa": 46.22, "electronic_dielectric_constant": 3.914, "hse06_gap_between_levels_at_gamma_ev": 5.241, "failures": [], "structure_from_the_learned_potential": {"cubic_cell_side_angstrom": 11.112, "positions_angstrom": {"Al": [[8.098, 3.26, 1.351], [8.317, 5.046, 3.926], [2.828, 7.163, 7.587], [10.436, 0.555, 7.598], [0.006, 5.943, 2.882], [4.264, 1.712, 9.449], [1.974, 4.408, 6.98]], "Hf": [[8.036, 11.11, 5.398], [2.095, 0.515, 11.035], [9.845, 5.846, 10.987], [11.084, 3.139, 9.109], [7.97, 8.514, 10.988], [0.081, 3.001, 1.253], [6.546, 2.0, 3.716], [1.364, 0.481, 2.95], [2.18, 1.099, 6.806], [5.154, 2.46, 6.581], [3.172, 7.588, 3.407], [9.564, 5.563, 7.061], [7.991, 8.421, 7.265], [5.099, 2.676, 0.906]], "La": [[6.567, 5.009, 9.37], [0.368, 8.837, 8.772], [5.574, 6.218, 1.595], [9.218, 0.141, 1.753], [7.662, 0.352, 9.006], [3.128, 3.554, 3.623], [7.712, 8.166, 3.605], [4.844, 9.602, 5.765], [5.498, 5.826, 5.771], [0.306, 8.741, 5.208], [5.086, 10.392, 1.987], [10.444, 2.719, 4.949], [4.338, 8.42, 9.95], [2.698, 5.088, 10.574], [0.878, 8.709, 1.234]], "O": [[3.164, 7.562, 1.394], [7.147, 8.68, 9.095], [9.501, 10.121, 8.097], [4.353, 0.87, 11.058], [2.762, 1.054, 8.884], [3.106, 5.714, 6.702], [7.829, 3.546, 3.143], [9.958, 7.853, 10.336], [0.281, 4.718, 6.401], [0.805, 2.03, 10.524], [6.813, 1.676, 5.781], [4.32, 8.096, 7.6], [6.867, 5.991, 3.681], [5.305, 3.428, 4.728], [0.481, 2.162, 7.319], [9.902, 7.514, 7.02], [2.111, 9.732, 10.316], [2.413, 7.067, 9.329], [8.733, 4.478, 5.568], [9.651, 1.641, 8.811], [7.688, 6.283, 7.597], [9.672, 4.788, 8.973], [6.372, 10.795, 3.966], [2.994, 3.049, 6.384], [4.89, 6.204, 10.391], [3.9, 5.836, 3.904], [1.646, 1.316, 4.756], [0.668, 4.292, 2.901], [4.331, 3.314, 10.167], [5.659, 1.606, 8.445], [5.613, 4.213, 7.42], [1.131, 7.179, 3.523], [6.976, 10.293, 6.948], [9.594, 6.254, 3.722], [4.082, 0.658, 6.309], [2.779, 9.111, 4.667], [9.376, 4.572, 1.381], [0.204, 10.01, 3.244], [0.309, 4.442, 10.852], [8.866, 8.835, 1.718], [4.659, 1.798, 2.763], [1.717, 4.147, 8.68], [9.635, 0.926, 6.097], [6.042, 8.512, 0.687], [10.844, 1.723, 2.858], [8.467, 1.133, 3.782], [0.829, 10.713, 7.185], [9.388, 2.223, 0.648], [2.009, 2.071, 1.645], [2.766, 10.578, 1.817], [6.659, 7.934, 5.797], [6.67, 3.963, 0.482], [0.379, 11.009, 0.85], [8.92, 9.301, 5.221], [7.913, 10.564, 11.013], [0.012, 6.579, 1.236], [1.459, 7.995, 6.99], [4.105, 4.291, 1.581], [7.843, 6.401, 11.071], [6.874, 1.724, 1.594], [5.11, 8.363, 3.348]]}}, "structure_relaxed_by_dft": {"cubic_cell_side_angstrom": 11.072, "positions_angstrom": {"Al": [[8.053, 3.23, 1.305], [8.298, 5.084, 3.859], [2.838, 7.136, 7.564], [10.405, 0.544, 7.602], [0.057, 5.908, 2.852], [4.24, 1.66, 9.414], [1.974, 4.398, 6.981]], "Hf": [[8.014, 0.046, 5.373], [2.073, 0.493, 11.006], [9.8, 5.79, 10.951], [11.019, 3.132, 9.078], [7.962, 8.475, 10.974], [0.084, 2.944, 1.239], [6.527, 2.119, 3.712], [1.385, 0.455, 2.942], [2.157, 1.054, 6.784], [5.086, 2.462, 6.571], [3.173, 7.637, 3.298], [9.505, 5.531, 7.012], [7.981, 8.415, 7.217], [5.069, 2.644, 0.883]], "La": [[6.573, 4.996, 9.293], [0.369, 8.758, 8.719], [5.59, 6.156, 1.583], [9.118, 0.192, 1.86], [7.628, 0.319, 9.04], [3.093, 3.55, 3.6], [7.681, 8.227, 3.576], [4.81, 9.562, 5.746], [5.484, 5.835, 5.738], [0.301, 8.676, 5.179], [5.196, 10.409, 1.91], [10.443, 2.693, 4.951], [4.207, 8.363, 10.047], [2.667, 5.077, 10.584], [0.66, 8.698, 1.242]], "O": [[3.215, 7.471, 1.275], [7.212, 8.68, 9.085], [9.49, 10.095, 8.15], [4.368, 0.8, 11.007], [2.751, 0.978, 8.855], [3.132, 5.681, 6.684], [7.6, 3.701, 3.01], [9.937, 7.782, 10.313], [0.272, 4.689, 6.409], [0.798, 1.994, 10.462], [6.662, 1.588, 5.708], [4.279, 8.137, 7.606], [6.865, 6.076, 3.689], [5.26, 3.474, 4.732], [0.482, 2.122, 7.321], [9.87, 7.47, 6.997], [1.999, 9.665, 10.314], [2.385, 7.025, 9.295], [8.69, 4.452, 5.482], [9.563, 1.667, 8.759], [7.634, 6.274, 7.514], [9.582, 4.779, 8.942], [6.677, 10.651, 3.777], [2.974, 3.022, 6.395], [4.883, 6.16, 10.317], [3.873, 5.886, 3.843], [1.661, 1.333, 4.738], [0.73, 4.267, 2.894], [4.229, 3.248, 10.152], [5.65, 1.618, 8.425], [5.603, 4.204, 7.386], [1.132, 7.213, 3.428], [6.993, 10.298, 6.943], [9.611, 6.252, 3.691], [4.06, 0.63, 6.307], [2.745, 9.095, 4.652], [9.384, 4.496, 1.414], [0.148, 10.011, 3.268], [0.283, 4.384, 10.797], [9.017, 8.812, 1.677], [4.657, 1.765, 2.772], [1.703, 4.134, 8.67], [9.642, 0.885, 6.083], [6.068, 8.419, 0.752], [10.828, 1.723, 2.858], [8.488, 1.41, 3.879], [0.815, 10.632, 7.149], [9.341, 2.179, 0.618], [2.037, 2.051, 1.627], [2.785, 10.495, 1.82], [6.614, 7.957, 5.771], [6.659, 3.856, 0.35], [0.349, 11.038, 0.909], [8.896, 9.279, 5.251], [7.711, 10.516, 0.047], [0.089, 6.47, 1.183], [1.438, 7.889, 6.949], [4.108, 4.253, 1.576], [7.809, 6.363, 0.054], [6.864, 1.705, 1.619], [5.077, 8.427, 3.346]]}}, "run_times": ["melt and quench on the learned potential PET-MAD-S 1.6 (with VASP's single points, to correct its pressure), 6 runs (97 to 100 atoms): 7,228 to 10,594 s each on 4 vCPUs (AMD EPYC).", "r²SCAN+rVV10 relaxation in VASP, 6 runs (97 to 100 atoms): 462 to 8,307 s each on 16 vCPUs (AMD EPYC, Intel Xeon).", "r²SCAN response to a field in VASP, 4 runs (97 to 100 atoms): 1,168 to 3,442 s each on 16 vCPUs (AMD EPYC, Intel Xeon).", "r²SCAN+rVV10 force constants in VASP, 4 runs (97 to 100 atoms): 682 to 2,400 s each on 16 vCPUs (AMD EPYC, Intel Xeon).", "r²SCAN+rVV10 elastic constants in VASP, 6 runs (97 to 100 atoms): 1,092 to 4,280 s each on 16 vCPUs (AMD EPYC).", "HSE06 levels in VASP, 4 runs (97 to 100 atoms): 270 to 543 s each on 16 vCPUs (AMD EPYC, Intel Xeon).", "r²SCAN optical spectrum in VASP, 4 runs (97 to 100 atoms): 885 to 1,351 s each on 16 vCPUs (AMD EPYC, Intel Xeon)."]}